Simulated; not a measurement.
{"series": "the step X–H + H′₂ → X–H′ + HH′ (X is the site's own atom), at the dangling bonds in a stack of SiO₂ on Si(001) (model 2)", "what_changes": "the site", "about": "These values are gathered from the members' own records, and the series may have further members that aren't given here. A pair of members is compared in the methods that have both. The methods disagree on it if two put it in opposite orders, each by more than any stated margin, and it's otherwise too close to tell if one is within that margin. Signs are counted likewise. A percentage is null where the mean size is within the margin. Agreement between methods doesn't show that they're right.", "quantities": [{"quantity": "the barrier from the start, in eV", "methods_and_checks": ["Plane-wave PAW DFT, with waves that fade out about a cutoff of 510 eV and end at 561, the one k-point (¼, ¼, ¼) and 0.01 eV of Gaussian smearing. A learned potential proposed each route, and r²SCAN and HSE06 each relaxed its ends and its elastic band, unless a member's note says otherwise. The other hybrids are single points on HSE06's path, and the other functionals on r²SCAN's. Each member has its own lowest route, so the partner atoms can differ, as well as what the series changes. A route has a start and an end. Each is this route's own local minimum, with the reactants or the products side by side, and their lowest form can lie well under it. Against 10 measured activation energies of H₂'s reaction with dangling bonds and of the H's loss, with zero-point terms, HSE06 was 0.35 eV off on average (16% of their size). That missed our marks, but beat predicting no change between like cases. The others' mean misses were: HISS 0.36 eV (17%), r²SCAN 0.39 eV (18%). At the Si and Ge of a channel, its barriers counted from H₂ in the gas were on average 0.33 eV too low (21%), and its energies to free an H atom 0.48 eV too high (18%). Some of the measured barriers count from H₂ dissolved in the oxide, which could move that first error by 0.1 eV (6%) either way. Those are all in Si, SiGe, SiC or SiO₂, and no other material's, passivant's or step's energy was checked."], "members": [{"member": "a dangling bond on O, backed by one Si, at H143, 3.4 Å into the amorphous SiO₂ from interface 2, Si(001) under SiO₂", "HSE06": 2.61, "HISS": 2.8, "r²SCAN": 2.55, "r²SCAN+rVV10": 2.53, "RPBE": 2.44}, {"member": "a dangling bond on Si, backed by three O, at H141, 2.6 Å into the amorphous SiO₂ from interface 1, Si(001) under SiO₂", "HSE06": 2.79, "HISS": 2.91, "r²SCAN": 2.74, "r²SCAN+rVV10": 2.73, "RPBE": 2.89}, {"member": "a dangling bond on Si, backed by three Si (a centre of the Pb family), at H136, 1.2 Å into the Si from interface 2, Si(001) under SiO₂", "note": "In r²SCAN another route's start, with the reactants placed otherwise, lies 0.14 eV under this one's, so the barrier from there is that much higher.", "HSE06": 2.4, "HISS": 2.61, "r²SCAN": 2.36, "r²SCAN+rVV10": 2.35, "RPBE": 2.23}, {"member": "a dangling bond on Si, backed by two O and one Si, at H134, 0.9 Å into the amorphous SiO₂ from interface 1, Si(001) under SiO₂", "HSE06": 2.29, "HISS": 2.45, "r²SCAN": 2.24, "r²SCAN+rVV10": 2.23, "RPBE": 2.28}], "agreement": {"margin": 0.05, "all methods": {"on_each_member's_sign": {"agree": 4, "disagree": 0}, "on_each_pair's_order": {"agree": 5, "disagree": 0, "too_close_to_tell": 1}}, "HISS against HSE06": {"on_each_member's_sign": {"agree": 4, "disagree": 0}, "on_each_pair's_order": {"agree": 6, "disagree": 0}, "mean_difference": 0.17, "mean_absolute_difference_as_percent_of_the_mean_size": 6.7, "mean_absolute_difference_in_changes_between_members_as_percent_of_their_mean_size": 17.5}, "r²SCAN against HSE06": {"on_each_member's_sign": {"agree": 4, "disagree": 0}, "on_each_pair's_order": {"agree": 6, "disagree": 0}, "mean_difference": -0.05, "mean_absolute_difference_as_percent_of_the_mean_size": 2.0, "mean_absolute_difference_in_changes_between_members_as_percent_of_their_mean_size": 3.5}, "r²SCAN+rVV10 against HSE06": {"on_each_member's_sign": {"agree": 4, "disagree": 0}, "on_each_pair's_order": {"agree": 6, "disagree": 0}, "mean_difference": -0.0625, "mean_absolute_difference_as_percent_of_the_mean_size": 2.5, "mean_absolute_difference_in_changes_between_members_as_percent_of_their_mean_size": 5.3}, "RPBE against HSE06": {"on_each_member's_sign": {"agree": 4, "disagree": 0}, "on_each_pair's_order": {"agree": 5, "disagree": 0, "too_close_to_tell": 1}, "mean_difference": -0.0625, "mean_absolute_difference_as_percent_of_the_mean_size": 4.5, "mean_absolute_difference_in_changes_between_members_as_percent_of_their_mean_size": 56.7}}}, {"quantity": "the reverse barrier, in eV", "methods_and_checks": ["Plane-wave PAW DFT, with waves that fade out about a cutoff of 510 eV and end at 561, the one k-point (¼, ¼, ¼) and 0.01 eV of Gaussian smearing. A learned potential proposed each route, and r²SCAN and HSE06 each relaxed its ends and its elastic band, unless a member's note says otherwise. The other hybrids are single points on HSE06's path, and the other functionals on r²SCAN's. Each member has its own lowest route, so the partner atoms can differ, as well as what the series changes. A route has a start and an end. Each is this route's own local minimum, with the reactants or the products side by side, and their lowest form can lie well under it. Against 10 measured activation energies of H₂'s reaction with dangling bonds and of the H's loss, with zero-point terms, HSE06 was 0.35 eV off on average (16% of their size). That missed our marks, but beat predicting no change between like cases. The others' mean misses were: HISS 0.36 eV (17%), r²SCAN 0.39 eV (18%). At the Si and Ge of a channel, its barriers counted from H₂ in the gas were on average 0.33 eV too low (21%), and its energies to free an H atom 0.48 eV too high (18%). Some of the measured barriers count from H₂ dissolved in the oxide, which could move that first error by 0.1 eV (6%) either way. Those are all in Si, SiGe, SiC or SiO₂, and no other material's, passivant's or step's energy was checked."], "members": [{"member": "a dangling bond on O, backed by one Si, at H143, 3.4 Å into the amorphous SiO₂ from interface 2, Si(001) under SiO₂", "HSE06": 2.64, "HISS": 2.82, "r²SCAN": 2.58, "r²SCAN+rVV10": 2.57, "RPBE": 2.48}, {"member": "a dangling bond on Si, backed by three O, at H141, 2.6 Å into the amorphous SiO₂ from interface 1, Si(001) under SiO₂", "HSE06": 2.74, "HISS": 2.87, "r²SCAN": 2.71, "r²SCAN+rVV10": 2.71, "RPBE": 2.75}, {"member": "a dangling bond on Si, backed by three Si (a centre of the Pb family), at H136, 1.2 Å into the Si from interface 2, Si(001) under SiO₂", "note": "In r²SCAN another route's start, with the reactants placed otherwise, lies 0.14 eV under this one's, so the barrier from there is that much higher.", "HSE06": 2.51, "HISS": 2.73, "r²SCAN": 2.5, "r²SCAN+rVV10": 2.5, "RPBE": 2.37}, {"member": "a dangling bond on Si, backed by two O and one Si, at H134, 0.9 Å into the amorphous SiO₂ from interface 1, Si(001) under SiO₂", "HSE06": 2.4, "HISS": 2.54, "r²SCAN": 2.35, "r²SCAN+rVV10": 2.34, "RPBE": 2.48}], "agreement": {"margin": 0.05, "all methods": {"on_each_member's_sign": {"agree": 4, "disagree": 0}, "on_each_pair's_order": {"agree": 3, "disagree": 1, "too_close_to_tell": 2}}, "HISS against HSE06": {"on_each_member's_sign": {"agree": 4, "disagree": 0}, "on_each_pair's_order": {"agree": 5, "disagree": 0, "too_close_to_tell": 1}, "mean_difference": 0.167, "mean_absolute_difference_as_percent_of_the_mean_size": 6.5, "mean_absolute_difference_in_changes_between_members_as_percent_of_their_mean_size": 27.0}, "r²SCAN against HSE06": {"on_each_member's_sign": {"agree": 4, "disagree": 0}, "on_each_pair's_order": {"agree": 6, "disagree": 0}, "mean_difference": -0.0375, "mean_absolute_difference_as_percent_of_the_mean_size": 1.5, "mean_absolute_difference_in_changes_between_members_as_percent_of_their_mean_size": 14.8}, "r²SCAN+rVV10 against HSE06": {"on_each_member's_sign": {"agree": 4, "disagree": 0}, "on_each_pair's_order": {"agree": 6, "disagree": 0}, "mean_difference": -0.0425, "mean_absolute_difference_as_percent_of_the_mean_size": 1.7, "mean_absolute_difference_in_changes_between_members_as_percent_of_their_mean_size": 18.3}, "RPBE against HSE06": {"on_each_member's_sign": {"agree": 4, "disagree": 0}, "on_each_pair's_order": {"agree": 4, "disagree": 1, "too_close_to_tell": 1}, "mean_difference": -0.0525, "mean_absolute_difference_as_percent_of_the_mean_size": 3.8, "mean_absolute_difference_in_changes_between_members_as_percent_of_their_mean_size": 75.7}}}, {"quantity": "the reaction energy, in eV", "methods_and_checks": ["Plane-wave PAW DFT, with waves that fade out about a cutoff of 510 eV and end at 561, the one k-point (¼, ¼, ¼) and 0.01 eV of Gaussian smearing. A learned potential proposed each route, and r²SCAN and HSE06 each relaxed its ends and its elastic band, unless a member's note says otherwise. The other hybrids are single points on HSE06's path, and the other functionals on r²SCAN's. Each member has its own lowest route, so the partner atoms can differ, as well as what the series changes. A route has a start and an end. Each is this route's own local minimum, with the reactants or the products side by side, and their lowest form can lie well under it. Against 10 measured activation energies of H₂'s reaction with dangling bonds and of the H's loss, with zero-point terms, HSE06 was 0.35 eV off on average (16% of their size). That missed our marks, but beat predicting no change between like cases. The others' mean misses were: HISS 0.36 eV (17%), r²SCAN 0.39 eV (18%). At the Si and Ge of a channel, its barriers counted from H₂ in the gas were on average 0.33 eV too low (21%), and its energies to free an H atom 0.48 eV too high (18%). Some of the measured barriers count from H₂ dissolved in the oxide, which could move that first error by 0.1 eV (6%) either way. Those are all in Si, SiGe, SiC or SiO₂, and no other material's, passivant's or step's energy was checked."], "members": [{"member": "a dangling bond on O, backed by one Si, at H143, 3.4 Å into the amorphous SiO₂ from interface 2, Si(001) under SiO₂", "HSE06": -0.02, "HISS": -0.02, "r²SCAN": -0.03, "r²SCAN+rVV10": -0.04, "RPBE": -0.04}, {"member": "a dangling bond on Si, backed by three O, at H141, 2.6 Å into the amorphous SiO₂ from interface 1, Si(001) under SiO₂", "HSE06": 0.06, "HISS": 0.04, "r²SCAN": 0.03, "r²SCAN+rVV10": 0.02, "RPBE": 0.14}, {"member": "a dangling bond on Si, backed by three Si (a centre of the Pb family), at H136, 1.2 Å into the Si from interface 2, Si(001) under SiO₂", "note": "In r²SCAN another route's start, with the reactants placed otherwise, lies 0.14 eV under this one's, so the barrier from there is that much higher.", "HSE06": -0.11, "HISS": -0.12, "r²SCAN": -0.14, "r²SCAN+rVV10": -0.15, "RPBE": -0.14}, {"member": "a dangling bond on Si, backed by two O and one Si, at H134, 0.9 Å into the amorphous SiO₂ from interface 1, Si(001) under SiO₂", "HSE06": -0.11, "HISS": -0.1, "r²SCAN": -0.11, "r²SCAN+rVV10": -0.11, "RPBE": -0.2}], "agreement": {"margin": 0.05, "all methods": {"on_each_member's_sign": {"agree": 2, "disagree": 0, "too_close_to_tell": 2}, "on_each_pair's_order": {"agree": 5, "disagree": 0, "too_close_to_tell": 1}}, "HISS against HSE06": {"on_each_member's_sign": {"agree": 2, "disagree": 0, "too_close_to_tell": 2}, "on_each_pair's_order": {"agree": 5, "disagree": 0, "too_close_to_tell": 1}, "mean_difference": -0.005, "mean_absolute_difference_as_percent_of_the_mean_size": 13.3, "mean_absolute_difference_in_changes_between_members_as_percent_of_their_mean_size": 16.7}, "r²SCAN against HSE06": {"on_each_member's_sign": {"agree": 2, "disagree": 0, "too_close_to_tell": 2}, "on_each_pair's_order": {"agree": 5, "disagree": 0, "too_close_to_tell": 1}, "mean_difference": -0.0175, "mean_absolute_difference_as_percent_of_the_mean_size": 23.3, "mean_absolute_difference_in_changes_between_members_as_percent_of_their_mean_size": 18.3}, "r²SCAN+rVV10 against HSE06": {"on_each_member's_sign": {"agree": 2, "disagree": 0, "too_close_to_tell": 2}, "on_each_pair's_order": {"agree": 5, "disagree": 0, "too_close_to_tell": 1}, "mean_difference": -0.025, "mean_absolute_difference_as_percent_of_the_mean_size": 33.3, "mean_absolute_difference_in_changes_between_members_as_percent_of_their_mean_size": 23.3}, "RPBE against HSE06": {"on_each_member's_sign": {"agree": 3, "disagree": 0, "too_close_to_tell": 1}, "on_each_pair's_order": {"agree": 5, "disagree": 0, "too_close_to_tell": 1}, "mean_difference": -0.015, "mean_absolute_difference_as_percent_of_the_mean_size": 73.3, "mean_absolute_difference_in_changes_between_members_as_percent_of_their_mean_size": 86.7}}}, {"quantity": "the top's height over the separated reactants, with the site neutral, any molecule in the gas and any carrier at the band edge of Si, in eV", "methods_and_checks": ["Plane-wave PAW DFT, with waves that fade out about a cutoff of 510 eV and end at 561, the one k-point (¼, ¼, ¼) and 0.01 eV of Gaussian smearing. A learned potential proposed each route, and r²SCAN and HSE06 each relaxed its ends and its elastic band, unless a member's note says otherwise. The other hybrids are single points on HSE06's path, and the other functionals on r²SCAN's. Each member has its own lowest route, so the partner atoms can differ, as well as what the series changes. A route has a start and an end. Each is this route's own local minimum, with the reactants or the products side by side, and their lowest form can lie well under it. Against 10 measured activation energies of H₂'s reaction with dangling bonds and of the H's loss, with zero-point terms, HSE06 was 0.35 eV off on average (16% of their size). That missed our marks, but beat predicting no change between like cases. The others' mean misses were: HISS 0.36 eV (17%), r²SCAN 0.39 eV (18%). At the Si and Ge of a channel, its barriers counted from H₂ in the gas were on average 0.33 eV too low (21%), and its energies to free an H atom 0.48 eV too high (18%). Some of the measured barriers count from H₂ dissolved in the oxide, which could move that first error by 0.1 eV (6%) either way. Those are all in Si, SiGe, SiC or SiO₂, and no other material's, passivant's or step's energy was checked."], "members": [{"member": "a dangling bond on O, backed by one Si, at H143, 3.4 Å into the amorphous SiO₂ from interface 2, Si(001) under SiO₂", "HSE06": 3.02, "HISS": 3.15, "r²SCAN": 2.89, "r²SCAN+rVV10": 2.78, "RPBE": 3.16}, {"member": "a dangling bond on Si, backed by three O, at H141, 2.6 Å into the amorphous SiO₂ from interface 1, Si(001) under SiO₂", "HSE06": 2.8, "HISS": 2.91, "r²SCAN": 2.71, "r²SCAN+rVV10": 2.61, "RPBE": 2.99}, {"member": "a dangling bond on Si, backed by three Si (a centre of the Pb family), at H136, 1.2 Å into the Si from interface 2, Si(001) under SiO₂", "note": "In r²SCAN another route's start, with the reactants placed otherwise, lies 0.14 eV under this one's, so the barrier from there is that much higher.", "HSE06": 2.88, "HISS": 3.04, "r²SCAN": 2.79, "r²SCAN+rVV10": 2.69, "RPBE": 3.0}, {"member": "a dangling bond on Si, backed by two O and one Si, at H134, 0.9 Å into the amorphous SiO₂ from interface 1, Si(001) under SiO₂", "HSE06": 2.41, "HISS": 2.54, "r²SCAN": 2.32, "r²SCAN+rVV10": 2.22, "RPBE": 2.58}], "agreement": {"margin": 0.05, "all methods": {"on_each_member's_sign": {"agree": 4, "disagree": 0}, "on_each_pair's_order": {"agree": 5, "disagree": 0, "too_close_to_tell": 1}}, "HISS against HSE06": {"on_each_member's_sign": {"agree": 4, "disagree": 0}, "on_each_pair's_order": {"agree": 6, "disagree": 0}, "mean_difference": 0.133, "mean_absolute_difference_as_percent_of_the_mean_size": 4.8, "mean_absolute_difference_in_changes_between_members_as_percent_of_their_mean_size": 7.9}, "r²SCAN against HSE06": {"on_each_member's_sign": {"agree": 4, "disagree": 0}, "on_each_pair's_order": {"agree": 6, "disagree": 0}, "mean_difference": -0.1, "mean_absolute_difference_as_percent_of_the_mean_size": 3.6, "mean_absolute_difference_in_changes_between_members_as_percent_of_their_mean_size": 6.3}, "r²SCAN+rVV10 against HSE06": {"on_each_member's_sign": {"agree": 4, "disagree": 0}, "on_each_pair's_order": {"agree": 6, "disagree": 0}, "mean_difference": -0.203, "mean_absolute_difference_as_percent_of_the_mean_size": 7.3, "mean_absolute_difference_in_changes_between_members_as_percent_of_their_mean_size": 7.9}, "RPBE against HSE06": {"on_each_member's_sign": {"agree": 4, "disagree": 0}, "on_each_pair's_order": {"agree": 5, "disagree": 0, "too_close_to_tell": 1}, "mean_difference": 0.155, "mean_absolute_difference_as_percent_of_the_mean_size": 5.6, "mean_absolute_difference_in_changes_between_members_as_percent_of_their_mean_size": 12.6}}}]}